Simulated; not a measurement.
{"series": "Ions by the loss of tBu from Ge(tBu)X3, in the gas", "what_changes": "the ligand X", "about": "These values are gathered from the members' own records, and the series may have further members that aren't given here. A pair of members is compared in the methods that have both. The methods disagree on it if two put it in opposite orders, each by more than any stated margin, and it's otherwise too close to tell if one is within that margin. Signs are counted likewise. A percentage is null where the mean size is within the margin. Agreement between methods doesn't show that they're right.", "quantities": [{"quantity": "the threshold at 0 K of dissociative attachment, with the electron on what is lost, in eV", "methods_and_checks": ["A threshold is the least energy that an electron has to bring for the parts at rest, with no barrier or resonance calculated, and a negative one means that the step gives out energy. Single points in PySCF, in a triple-zeta basis with diffuse functions (quadruple zeta for CCSD(T)), on ωB97X-D3(BJ) structures, with a shared spin–orbit shift and, unless the value is vertical, zero-point energy. A member may never have been made. Each ion has the lowest form that any start reached. Other isomers weren't searched for, and may lie lower. Thresholds of attachment aren't checked against measurements."], "members": [{"member": "e⁻ + GeH3(tBu) → GeH3 + tBu⁻ (X = H)", "ωB97M-V": 3.07, "PBE0-D3(BJ)": 3.03, "r²SCAN-D4": 2.86, "B2GP-PLYP-D3(BJ)": 3.13, "CCSD(T)": 3.05}, {"member": "e⁻ + GeMe3(tBu) → GeMe3 + tBu⁻ (X = Me)", "ωB97M-V": 3.22, "PBE0-D3(BJ)": 3.14, "r²SCAN-D4": 2.96, "B2GP-PLYP-D3(BJ)": 3.25}, {"member": "e⁻ + Ge(tBu)Cl3 → GeCl3 + tBu⁻ (X = Cl)", "ωB97M-V": 3.26, "PBE0-D3(BJ)": 3.19, "r²SCAN-D4": 3.0, "B2GP-PLYP-D3(BJ)": 3.33}], "agreement": {"margin": 0.05, "all methods": {"on_each_member's_sign": {"agree": 3, "disagree": 0}, "on_each_pair's_order": {"agree": 2, "disagree": 0, "too_close_to_tell": 1}}, "PBE0-D3(BJ) against ωB97M-V": {"on_each_member's_sign": {"agree": 3, "disagree": 0}, "on_each_pair's_order": {"agree": 2, "disagree": 0, "too_close_to_tell": 1}, "mean_difference": -0.0633, "mean_absolute_difference_as_percent_of_the_mean_size": 2.0, "mean_absolute_difference_in_changes_between_members_as_percent_of_their_mean_size": 21.1}, "r²SCAN-D4 against ωB97M-V": {"on_each_member's_sign": {"agree": 3, "disagree": 0}, "on_each_pair's_order": {"agree": 2, "disagree": 0, "too_close_to_tell": 1}, "mean_difference": -0.243, "mean_absolute_difference_as_percent_of_the_mean_size": 7.6, "mean_absolute_difference_in_changes_between_members_as_percent_of_their_mean_size": 26.3}, "B2GP-PLYP-D3(BJ) against ωB97M-V": {"on_each_member's_sign": {"agree": 3, "disagree": 0}, "on_each_pair's_order": {"agree": 2, "disagree": 0, "too_close_to_tell": 1}, "mean_difference": 0.0533, "mean_absolute_difference_as_percent_of_the_mean_size": 1.7, "mean_absolute_difference_in_changes_between_members_as_percent_of_their_mean_size": 21.1}}}, {"quantity": "the threshold at 0 K of dissociative ionisation, in eV", "methods_and_checks": ["A threshold is the least energy that an electron has to bring for the parts at rest, with no barrier or resonance calculated, and a negative one means that the step gives out energy. Single points in PySCF, in a triple-zeta basis with diffuse functions (quadruple zeta for CCSD(T)), on ωB97X-D3(BJ) structures, with a shared spin–orbit shift and, unless the value is vertical, zero-point energy. A member may never have been made. Each ion has the lowest form that any start reached. Other isomers weren't searched for, and may lie lower. The check that follows covers only the members that are marked as within it. On 16 measured thresholds of dissociative ionisation (of halomethanes, three hydrides and three carbonyls), ωB97M-V is off by a mean of 0.25 eV (2.1%), which passes the limit of 3% that was set beforehand, as do its trends."], "members": [{"member": "e⁻ + GeH3(tBu) → GeH3⁺ + tBu + 2 e⁻ (X = H)", "ωB97M-V": 10.83, "PBE0-D3(BJ)": 10.8, "r²SCAN-D4": 10.78, "B2GP-PLYP-D3(BJ)": 10.88, "CCSD(T)": 11.01}, {"member": "e⁻ + GeMe3(tBu) → GeMe3⁺ + tBu + 2 e⁻ (X = Me)", "ωB97M-V": 9.32, "PBE0-D3(BJ)": 9.16, "r²SCAN-D4": 9.09, "B2GP-PLYP-D3(BJ)": 9.36}, {"member": "e⁻ + Ge(tBu)Cl3 → GeCl3⁺ + tBu + 2 e⁻ (X = Cl)", "ωB97M-V": 11.61, "PBE0-D3(BJ)": 11.48, "r²SCAN-D4": 11.36, "B2GP-PLYP-D3(BJ)": 11.65}], "agreement": {"margin": 0.05, "all methods": {"on_each_member's_sign": {"agree": 3, "disagree": 0}, "on_each_pair's_order": {"agree": 3, "disagree": 0}}, "PBE0-D3(BJ) against ωB97M-V": {"on_each_member's_sign": {"agree": 3, "disagree": 0}, "on_each_pair's_order": {"agree": 3, "disagree": 0}, "mean_difference": -0.107, "mean_absolute_difference_as_percent_of_the_mean_size": 1.0, "mean_absolute_difference_in_changes_between_members_as_percent_of_their_mean_size": 5.7}, "r²SCAN-D4 against ωB97M-V": {"on_each_member's_sign": {"agree": 3, "disagree": 0}, "on_each_pair's_order": {"agree": 3, "disagree": 0}, "mean_difference": -0.177, "mean_absolute_difference_as_percent_of_the_mean_size": 1.7, "mean_absolute_difference_in_changes_between_members_as_percent_of_their_mean_size": 8.7}, "B2GP-PLYP-D3(BJ) against ωB97M-V": {"on_each_member's_sign": {"agree": 3, "disagree": 0}, "on_each_pair's_order": {"agree": 3, "disagree": 0}, "mean_difference": 0.0433, "mean_absolute_difference_as_percent_of_the_mean_size": 0.4, "mean_absolute_difference_in_changes_between_members_as_percent_of_their_mean_size": 0.4}}}, {"quantity": "the threshold at 0 K of dissociative attachment, with the electron on what remains, in eV", "methods_and_checks": ["A threshold is the least energy that an electron has to bring for the parts at rest, with no barrier or resonance calculated, and a negative one means that the step gives out energy. Single points in PySCF, in a triple-zeta basis with diffuse functions (quadruple zeta for CCSD(T)), on ωB97X-D3(BJ) structures, with a shared spin–orbit shift and, unless the value is vertical, zero-point energy. A member may never have been made. Each ion has the lowest form that any start reached. Other isomers weren't searched for, and may lie lower. Thresholds of attachment aren't checked against measurements."], "members": [{"member": "e⁻ + GeH3(tBu) → GeH3⁻ + tBu (X = H)", "ωB97M-V": 1.3, "PBE0-D3(BJ)": 1.21, "r²SCAN-D4": 1.05, "B2GP-PLYP-D3(BJ)": 1.46, "CCSD(T)": 1.43}, {"member": "e⁻ + GeMe3(tBu) → GeMe3⁻ + tBu (X = Me)", "ωB97M-V": 1.86, "PBE0-D3(BJ)": 1.79, "r²SCAN-D4": 1.6, "B2GP-PLYP-D3(BJ)": 1.95}, {"member": "e⁻ + Ge(tBu)Cl3 → GeCl3⁻ + tBu (X = Cl)", "ωB97M-V": -0.75, "PBE0-D3(BJ)": -0.79, "r²SCAN-D4": -0.95, "B2GP-PLYP-D3(BJ)": -0.61}], "agreement": {"margin": 0.05, "all methods": {"on_each_member's_sign": {"agree": 3, "disagree": 0}, "on_each_pair's_order": {"agree": 3, "disagree": 0}}, "PBE0-D3(BJ) against ωB97M-V": {"on_each_member's_sign": {"agree": 3, "disagree": 0}, "on_each_pair's_order": {"agree": 3, "disagree": 0}, "mean_difference": -0.0667, "mean_absolute_difference_as_percent_of_the_mean_size": 5.1, "mean_absolute_difference_in_changes_between_members_as_percent_of_their_mean_size": 1.9}, "r²SCAN-D4 against ωB97M-V": {"on_each_member's_sign": {"agree": 3, "disagree": 0}, "on_each_pair's_order": {"agree": 3, "disagree": 0}, "mean_difference": -0.237, "mean_absolute_difference_as_percent_of_the_mean_size": 18.2, "mean_absolute_difference_in_changes_between_members_as_percent_of_their_mean_size": 2.3}, "B2GP-PLYP-D3(BJ) against ωB97M-V": {"on_each_member's_sign": {"agree": 3, "disagree": 0}, "on_each_pair's_order": {"agree": 3, "disagree": 0}, "mean_difference": 0.13, "mean_absolute_difference_as_percent_of_the_mean_size": 10.0, "mean_absolute_difference_in_changes_between_members_as_percent_of_their_mean_size": 2.7}}}]}